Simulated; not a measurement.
{"formula": "Y3VO6", "space_group": "R-3", "property": "magnetic ground state among collinear orders", "method": {"name": "r²SCAN+U (U = 1 eV on V)", "program": "dft", "known_error": "On oxides and halides with a U in our tests, it told rightly whether a magnet has a net moment or is an antiferromagnet in 158 of 184, missed measured ordered moments by 0.3 μB on average, and gave an order to 10 of 11 that really have none. Its competing phases and elements may have used one too. Put on one zero, their energies agreed within 0.13 meV per atom in nine of ten, but about one magnetic run in fifty ended in another state."}, "notes": ["The moments are spins alone, and a site's is that within a sphere whose radius is about 0.4 of its atom's shortest bond.", "A label such as V1 counts that element's sites, in the structure's order.", "In our tests on oxides, the gap in r²SCAN with a U missed measured ones by 0.5 eV on average, and was about as often too wide as too narrow."], "caution": "Some of these results are doubtful; see the notes after them.", "values": {"magnetic_order": "ferromagnetic", "kind_of_order_is_decided_in_this_method": false, "net_moment_μB_per_formula_unit": 2.0, "magnetisation_T": 0.17, "site_moments_μB": {"V1": 1.53, "V2": 1.59}, "list_of_orders": [{"order": "spins opposed in all of the V1–V2 pairs at 5.35 Å, all at 5.70 Å and none of the V1–V1 pairs at 6.49 Å", "energy_meV_per_magnetic_atom": -0.1}, {"order": "parallel spins", "energy_meV_per_magnetic_atom": 0}, {"order": "spins opposed in half of the V1–V2 pairs at 5.35 Å, half at 5.70 Å and 1/3 of the V1–V1 pairs at 6.49 Å", "energy_meV_per_magnetic_atom": 0.1}]}, "structure": {"cell": {"a": 9.382, "c": 10.703}, "sites": [["Y", "18f", 0.0426, 0.2679, 0.2019], ["V", "3a", 0, 0, 0], ["V", "3b", 0, 0, 0.5], ["O", "18f", 0.0278, 0.1847, 0.8849], ["O", "18f", 0.028, 0.2038, 0.4027]], "relaxed_in": "r²SCAN+U (U = 1 eV on V)", "starting_structure": "a calculated one from the Alexandria database"}, "ground_state": {"method": "r²SCAN+U", "program": "dft", "energy_above_hull_meV_per_atom": 22}, "notes_on_the_results": {"notes": ["By their coarse meshes of k-points, the list's energies can be several meV off.", "The lowest orders that were compared lie within 1 meV per magnetic atom of each other, so in this method the crystal would order only below about 10 K, if at all, unless other pairs of spins couple more strongly.", "The magnetic order is undecided, since the lowest states are too close to rank with confidence. One of them has opposed spins and no net moment, and the values are for another.", "No state is clearly lower than this one, of those found from eight collinear starts. The list's distances and energies, per V, are from rougher runs with fewer k-points, on the structure relaxed from parallel spins. With the full k-points, and relaxed only where that promised a gain, the best other state lies 0.1 meV per V lower. That is so slight that parallel spins are shown by convention. In the rougher runs, an opposed order at +0.4 meV per V has a gap in r²SCAN+U that is 0.10 eV wider than parallel spins'. The list leaves out further states, from +0.1 up.", "The electrons with a U may settle in several states, and this is the lowest that a search found in this cell."]}}